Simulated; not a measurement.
{"formula": "Cs2UTa3O12", "space_group": "R-3m", "property": "band gap", "method": {"name": "HSE06, without phonons or spin–orbit coupling", "program": "dft", "known_error": "We have no test on such magnets, and in our tests on 44 magnetic insulators of 3d metals HSE06 missed the measured gap by 0.7 eV on average."}, "notes": ["The least direct gap is taken within one spin.", "Spin–orbit coupling, which is left out, may narrow this gap, as it does those of UO₃'s forms by 0.4 to 1.0 eV (Wei et al., 2025).", "Without it, HSE06's gaps for four of those are 0.3 to 1.3 eV wider than the measured ones.", "HSE06's band edges were sought on its k-mesh, at points where the ground state's bands lie at or near their edges, and where its own levels pointed to a narrower gap. So a place that symmetry doesn't fix is usually taken from those bands, and is only rough.", "HSE06 with spin–orbit coupling isn't set up here for magnets.", "Coordinates of k are in the reciprocal axes of the conventional cell.", "The remaining notes are on the crystal's structure and ground state.", "Without a U, r²SCAN can turn an insulating oxide or halide with moments into a metal.", "r²SCAN can give a metal moments that are too large, or that the real one lacks, and can choose the wrong order."], "caution": "The crystal's structure or ground state is in some doubt; see the notes after the results.", "structure": {"cell": {"a": 7.446, "c": 18.948}, "sites": [["Cs", "6c", 0, 0, 0.3845], ["U", "3a", 0, 0, 0], ["Ta", "9d", 0.5, 0, 0.5], ["O", "18h", 0.1244, 0.8756, 0.184], ["O", "18h", 0.1291, 0.8709, 0.936]], "relaxed_in": "r²SCAN", "starting_structure": "a calculated one from the Alexandria database"}, "values": {"band_gap_eV": 0.06, "gap_type": "indirect", "valence_top_at": "near k = (0.29, 0.39, 0.37)", "conduction_bottom_at": "Γ", "least_direct_gap_eV": 0.29, "least_direct_gap_at": "zone-boundary point k = (0.5, 0, 0.5)", "band_gap_with_spin_orbit_eV": null, "sizes_of_the_largest_moments_within_atomic_spheres_μB": {"O": 0.12}}, "ground_state": {"method": "r²SCAN", "program": "dft", "energy_above_hull_meV_per_atom": 44, "band_gap_eV": 0.0, "band_gap_with_spin_orbit_eV": 0.0, "magnetic_order": "ferromagnetic", "kind_of_order_is_decided_in_this_method": false}, "notes_on_the_results": {"notes": ["Both edges belong to the minority spin.", "The remaining notes are on the crystal's structure and ground state.", "The magnetic order is undecided, since the lowest states are too close to rank with confidence.", "The ground state's Fermi level lies about 0.3 eV below a gap of about 1.9 eV, with 1 hole between them for every 18 atoms."]}, "run_times": {"this_property": ["HSE06 single point with band energies, 3 runs (18 atoms, 4×4×4 k-mesh, spin-polarised): from 5.2 min (bands at 4 k-points) to 14 min (bands at 11 k-points) on 16 vCPUs (Intel Xeon), summing to 25 min.", "PBEsol+U single point (18 atoms, 2×2×2 k-mesh, spin-polarised): 12 s on 4 vCPUs (Intel Xeon).", "HSE06 single point (18 atoms, 4×4×4 k-mesh, spin-polarised): 87 s on 16 vCPUs (AMD EPYC).", "Together these used 7.2 vCPU-hours."]}}